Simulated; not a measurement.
{"formula": "C4H5FO2", "space_group": "P2_1/c", "property": "refractive index and optical absorption", "method": {"name": "r²SCAN+rVV10 by independent particles, moved to HSE06's gap, without excitons, local fields, phonons or spin–orbit coupling", "program": "dft", "known_error": "In our tests on three crystals of molecules or rare-gas atoms the refractive index was 6 to 9% too high, partly because their relaxed cells are denser than the measured ones."}, "notes": ["Local fields, which are strong in a molecule or a molecular ion, would lower the index most along its bonds, and can halve the birefringence, though they hardly changed a carbonate's.", "The onsets rest on HSE06's gap, which is too narrow in such crystals, and leave out excitons, which lower a real edge and so take back much of that error, or reverse it. In our two tests, that gap lay 0.3 and 0.4 eV above the measured edge of absorption.", "Coordinates of k are in the reciprocal axes of the conventional cell.", "The remaining notes are on the crystal's structure and ground state.", "In a crystal of molecules, the gap in r²SCAN+rVV10 was typically 35 to 45% narrower than by G₀W₀ in our tests."], "structure": {"cell": {"a": 5.018, "b": 9.771, "c": 9.727, "beta": 112.7}, "sites": [["C", "4e", 0.02, 0.0147, 0.2453], ["C", "4e", 0.2365, 0.1069, 0.2444], ["C", "4e", 0.3526, 0.736, 0.6175], ["C", "4e", 0.4124, 0.169, 0.374], ["H", "4e", 0.1539, 0.7331, 0.0262], ["H", "4e", 0.2304, 0.0844, 0.4909], ["H", "4e", 0.2658, 0.1271, 0.1421], ["H", "4e", 0.3217, 0.7334, 0.7222], ["H", "4e", 0.406, 0.6332, 0.5925], ["O", "4e", 0.0414, 0.0216, 0.6514], ["O", "4e", 0.3878, 0.1496, 0.5033], ["F", "4e", 0.1375, 0.0392, 0.8921]], "relaxed_in": "r²SCAN+rVV10", "starting_structure": "a measured one from the Crystallography Open Database"}, "values": {"refractive_index_at_long_wavelengths": 1.63, "electronic_permittivity": 2.67, "refractive_index_at_589_nm": 1.67, "refractive_index_at_589_nm_by_polarisation": {"along b": 1.63, "at 23° from a": 1.63, "at 46° from c": 1.74}, "birefringence_at_long_wavelengths": 0.107, "birefringence_at_589_nm": 0.116, "abbe_number": 25, "onset_of_direct_absorption_at_1_per_μm_eV": 4.67, "onset_above_band_gap_eV": 0.0, "onset_of_direct_absorption_at_10_per_μm_eV": 4.75, "direct_absorption_at_589_nm_per_μm": 0, "efficiency_of_an_ideal_solar_cell_0.5_μm_thick_by_direct_absorption_percent": 0.0}, "ground_state": {"method": "r²SCAN+rVV10", "program": "dft", "energy_above_hull_meV_per_atom": 218, "magnetic_order": "none"}, "notes_on_the_results": {"notes": ["Every transition is moved up by 0.88 eV, which makes the least direct gap 4.67 eV, as in HSE06. That is also its band gap.", "The transition across r²SCAN+rVV10's least direct gap, at the zone-boundary point k = (0.5, 0, 0), is allowed: its Kane energy 2|p|²/m is 1.13 eV, as a mean over polarisations. That is summed over the 2 transitions within about 0.03 eV of the lowest.", "Some polarisation reaches 1 per μm at 4.67 eV, and at 4.89 eV all of them do, a spread of 0.22 eV. The first polarisation lies at 48° from a and the last at 20° from c, 84° apart.", "Up to 12 eV, the mean ε₂, smoothed by 0.1 eV, has peaks of 5.0 at 5.1 eV and 2.8 at 8.2 eV.", "The remaining notes are on the crystal's structure and ground state.", "Its volume ends 8% smaller than in the measured structure from which it began. The calculation leaves out thermal and zero-point expansion."]}, "run_times": {"this_property": ["HSE06 single point with band energies (48 atoms, 12 k-points, bands at 7 k-points): 18 s on 16 vCPUs (AMD EPYC).", "r²SCAN+rVV10 single point with independent-particle optics (48 atoms, 45 k-points, 191 bands, k·p interpolation between the k-points): 32 s on 16 vCPUs (Intel Xeon).", "r²SCAN+rVV10 single point with independent-particle optics (48 atoms, 45 k-points, 1 k-point for the optics, 71 empty bands): 24 s on 16 vCPUs (Intel Xeon).", "Together these used 20 vCPU-minutes."]}}